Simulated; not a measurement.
{"subject": "A step of wet etching: the In–N bond of In(OH)₂(H₂O)–NH₂, attacked in water by OH⁻, with 3 further water molecules", "context": "The cluster is a free molecule that stands for one site of InN, with no lattice to hold it. A metal starts with at most four neighbours here, fewer than it has in many solids, and so may react far more easily than its film. Its levels include its uptake of water, which is taken to be fast, so they aren't like for like with a nonmetal's. It can take up only the case's own few waters, which it shares with any second metal, so it may still have too few. The etchant is met in TMAH, KOH and ammonia baths. Clusters and etchants are crossed systematically, so this needn't be a workable etch, and one step's rate isn't a film's etch rate.", "cluster_smiles": "[OH][In:1]([OH])(<-[OH2])[NH2:2]", "etchant_smiles": "[OH-:3]", "numbered_atoms": "1 is the centre, 2 leaves it, and 3 or an atom like it attacks. Protons on N, O, S and halogens are free to move, so the names are of the starting forms.", "total_charge": -1, "method": {"search": "A learned potential (OrbMol-v2), with a correction for the solvent that we fitted to DFT, searched at random for the complexes, intermediates and saddles, with protons passing directly or by way of the other molecules. It kept only paths on which the named etchant breaks the named bond, though a water may bind the centre too, and which leave the cluster's other bonds whole. So an attack by another of the molecules, on another bond or on a capping group may be faster. Most of that search ran on a quicker network that we taught to copy the potential, which then refined the lowest. A second search tried more of the waters on each metal, and other ways of sharing them and their protons, at the minima and saddles of the likelier paths, and a third did so again at those that then seemed to decide the barrier. DFT converged those that seemed clearly lower, and ωB97M-V chose among them. B3LYP-D4 binds each of a metal's ligands about 10 kJ/mol more weakly than ωB97M-V. That, and its liking for H₃O⁺, were then allowed for in choosing those forms, the paths and the side wells. All structures are closed shells, so no path by way of radicals, or of the solid's own electrons and holes, was searched.", "structures_and_vibrations": "B3LYP-D4 in PySCF, in a C-PCM continuum of water with SMD's radii (but at least 2 Å for metals), then converged the lowest candidates, followed each saddle downhill to both its ends by relaxations in short steps, and gave the vibrations, by differences of its forces. Its basis is def2-SVP on H to F, and def2-TZVP on heavier atoms without the main groups' f functions, with diffuse functions on N, chalcogens and halogens. Every structure, vibration and energy here is from DFT or beyond. ", "energies": "Final energies are single points by PySCF, in the def2-TZVPD basis with density fitting, in SMD's continuum of water at 25 °C, with SMD18's radii for Br and I and at least 2 Å for each metal. Elements past Kr have def2's scalar-relativistic core potentials, and there is no other relativity, no spin–orbit coupling and no counterpoise correction. The second continuum is C-PCM, with 1.2 times the van der Waals radii (1.32 Å for H, and at least 2.4 Å for metals) and no surface tensions. The values in a vacuum are on the same structures. There most ions with two or more negative charges don't bind their last electrons, which only the basis holds in. CCSD(T) is a composite estimate of its basis limit in a vacuum, with ωB97M-V's solvation energy added: Hartree–Fock in quadruple zeta, MP2's correlation extrapolated from triple and quadruple zeta (both by PySCF), and Psi4's DLPNO-CCSD(T) less its local MP2 in triple zeta, with its normal cut-offs, but for a tight one on pairs and looser ones on triples. The bases are jun-cc-pV(n+d)Z for H, B to F and Al to Cl, cc-pwCVnZ for the d block, and aug-cc-pwCVnZ less its highest diffuse shell for the heavier p block, with core potentials from Cu on. The d block's outer cores and the heavier p block's d shells are correlated, and other cores are frozen. On 14 small reactions of ours, the local approximation was 0.014 eV (0.6% of their mean size) from canonical CCSD(T) on average, and at most 0.04 eV (3%), and bound every complex a little too weakly.", "charges_and_bond_orders": "Charges, Wiberg's bond orders (both in intrinsic atomic orbitals) and frontier levels are ωB97M-V's in SMD. Atoms are numbered by their lines in that point's own structure, and angles are in degrees.", "free_energies": "A free energy adds to each method's energy the zero-point and thermal terms of a rigid rotor and harmonic oscillator, with Grimme's free-rotor entropy for soft modes, at 1 mol/L. Each state is the lowest arrangement that was found for it, with no symmetry number or entropy of conformers, so values are for one bond. Changes of conformer and of hydrogen bonds, the moves of protons away from an intermediate's centre or within the reactants' and products' complexes, and a metal's uptake of water are all taken to be fast.", "barriers_and_rates": "The barrier is the largest rise in free energy along the path, from the separate reactants, their complex, or any intermediate that is reached before that rise's top. B3LYP-D4, with estimated thermal terms, judges which minima off the path are so reached. But where such a minimum seemed deep enough to raise the barrier, and its way in lay within about 30 kJ/mol of that top, ωB97M-V at 25 °C settles it for all methods. Every method's barrier is along the path that is lowest by ωB97M-V, which needn't be its own lowest. Rates are Eyring's, with no tunnelling or recrossing. The continuum is that of pure water at 25 °C at every temperature, which is a rough stand-in for a hot or concentrated bath, and its own entropy is counted in the energy. Bringing molecules together costs a gas's entropy here, so a barrier from the separate reactants probably grows too fast with temperature, by roughly 15 kJ/mol in 100 K, and these rates give no reliable activation energy."}, "known_errors": "These calculations missed their check against measurements, in every method. On 31 measured rates of molecules in water, ωB97M-V's barriers are 13 kJ/mol (17%) off on average, which is over a hundredfold in rate. It orders 49 of 53 clearly different pairs of molecules' rates rightly, but its differences are about as far off as the measured ones are large. Against 19 etch rates of Si, Ge and their compounds, each taken as one site's barrier, it's 27 kJ/mol (30%) off, and orders only 16 of 21 clear pairs rightly, so it doesn't predict selectivities. Its 22 activation energies are 30 kJ/mol (51%) too low on average. No molecule tested an oxidation, fluoride's attack on Si, or any bond of Si or Ge but Si–O, and nothing tested HfO₂, ZrO₂, a low-k film or any III–V compound but AlN. For metals, ωB97M-V's barriers are 15 kJ/mol (29%) too low on average for eight exchanges on dissolved Al and Ga. Against nine etch rates of metals' oxides they are 44 (54%) too low, and order only 8 of 14 clear pairs rightly. Water's own path also runs in such a bath, so a barrier above water's doesn't mean that this etchant slows the step. In our own tests, three new searches in place of the one, with an earlier and less thorough way of following them up, moved 102 barriers by 4 kJ/mol (6%) on average, 13 of them by over 10, and by at most 26. Converging and vibrating the structures again in a triple-zeta basis on every atom moved 21 smaller cases' barriers by 1.2 kJ/mol (1.4%) on average, and by at most 4. The forces leave out the grid's response. Adding it, on a finer grid, moved 34 structures' free energies by 0.3 kJ/mol on average (0.4% of a typical barrier), and by at most 3.", "separate_reactants": {"about": "The zero of every level is the cluster alone at 1 mol/L, and the etchant together with its waters at 1 mol/L, each in the continuum. The cluster's form has NH₃(In) and OH(In) in place of the named form's NH₂(In) and OH₂(In), since none was found that is clearly lower by ωB97M-V. Its metal has taken up no more water there, so the other levels include any that it then binds.", "cluster": {"centre": "In2", "centre's_charge": 1.64, "centre's_neighbours": [{"atoms": "In2–N1", "group": "NH₃, which leaves", "length_ang": 2.239, "bond_order": 0.36, "charge": -0.82, "hydrogen_bonds_accepted": 0}, {"atoms": "In2–O3", "group": "OH", "length_ang": 2.061, "bond_order": 0.58, "charge": -1.01, "hydrogen_bonds_accepted": 0, "angle_from_the_leaving_atom": 106}, {"atoms": "In2–O4", "group": "OH", "length_ang": 2.062, "bond_order": 0.59, "charge": -1.01, "hydrogen_bonds_accepted": 0, "angle_from_the_leaving_atom": 98}, {"atoms": "In2–O5", "group": "OH", "length_ang": 2.063, "bond_order": 0.58, "charge": -1.01, "hydrogen_bonds_accepted": 0, "angle_from_the_leaving_atom": 107}], "highest_filled_eV": -10.508, "lowest_empty_eV": 0.161}, "etchant_with_its_waters": {"molecules": "OH⁻ + 3 H₂O", "highest_filled_eV": -9.85}}, "mechanism": "hydrolysis, in which the metal's uptake of water isn't counted as a step of its own", "lowest_path_found": [{"point": "the reactants' complex", "molecules": "InH₇NO₄⁻ + 3 H₂O", "free_energy_at_25_C_kJ_per_mol": {"ωB97M-V": -24.2, "PBE0-D3(BJ)": -16.6, "r²SCAN-D4": -30.3, "LC-ωPBE-D3(BJ)": -14.3, "ωB97M-V in C-PCM": -37.2}, "energy_without_thermal_terms_by_ωB97M-V_kJ_per_mol": -104.6, "centre": "In2", "centre's_charge": 1.54, "centre's_neighbours": [{"atoms": "In2–N5", "group": "NH₃, which leaves", "length_ang": 2.327, "bond_order": 0.3, "charge": -0.81, "hydrogen_bonds_accepted": 0}, {"atoms": "In2–O1", "group": "OH", "length_ang": 2.122, "bond_order": 0.47, "charge": -0.98, "hydrogen_bonds_accepted": 1, "angle_from_the_leaving_atom": 85}, {"atoms": "In2–O3", "group": "OH", "length_ang": 2.1, "bond_order": 0.54, "charge": -1.02, "hydrogen_bonds_accepted": 0, "angle_from_the_leaving_atom": 87}, {"atoms": "In2–O4", "group": "OH", "length_ang": 2.156, "bond_order": 0.45, "charge": -0.98, "hydrogen_bonds_accepted": 1, "angle_from_the_leaving_atom": 173}, {"atoms": "In2–O9", "group": "OH", "length_ang": 2.126, "bond_order": 0.46, "charge": -0.96, "hydrogen_bonds_accepted": 1, "angle_from_the_leaving_atom": 84}]}, {"point": "saddle 1", "what": "Between the two ends of its descents, In2–N5 breaks.", "unstable_mode_per_cm": "117i", "that_mode_mostly_changes": ["In2–N5"], "free_energy_at_25_C_kJ_per_mol": {"ωB97M-V": 3.8, "PBE0-D3(BJ)": 8.3, "r²SCAN-D4": 0.7, "LC-ωPBE-D3(BJ)": 13.5, "ωB97M-V in C-PCM": -14.0}, "energy_without_thermal_terms_by_ωB97M-V_kJ_per_mol": -67.9, "centre": "In2", "centre's_charge": 1.56, "centre's_neighbours": [{"atoms": "In2–N5", "group": "NH₃, which leaves", "length_ang": 3.156, "bond_order": 0.08, "charge": -0.84, "hydrogen_bonds_accepted": 1}, {"atoms": "In2–O1", "group": "OH", "length_ang": 2.081, "bond_order": 0.52, "charge": -0.97, "hydrogen_bonds_accepted": 1, "angle_from_the_leaving_atom": 65}, {"atoms": "In2–O3", "group": "OH", "length_ang": 2.091, "bond_order": 0.51, "charge": -0.95, "hydrogen_bonds_accepted": 1, "angle_from_the_leaving_atom": 76}, {"atoms": "In2–O4", "group": "OH", "length_ang": 2.094, "bond_order": 0.52, "charge": -0.96, "hydrogen_bonds_accepted": 1, "angle_from_the_leaving_atom": 171}, {"atoms": "In2–O9", "group": "OH", "length_ang": 2.077, "bond_order": 0.57, "charge": -1.01, "hydrogen_bonds_accepted": 0, "angle_from_the_leaving_atom": 77}]}, {"point": "the products' complex", "molecules": "InH₆O₅⁻ + NH₃ + 2 H₂O", "free_energy_at_25_C_kJ_per_mol": {"ωB97M-V": -1.3, "PBE0-D3(BJ)": 7.9, "r²SCAN-D4": -9.1, "LC-ωPBE-D3(BJ)": 11.4, "ωB97M-V in C-PCM": -14.0}, "energy_without_thermal_terms_by_ωB97M-V_kJ_per_mol": -79.9, "centre": "In2", "centre's_charge": 1.55, "centre's_neighbours": [{"atoms": "In2–N5", "group": "NH₃, which leaves", "length_ang": 4.075, "bond_order": 0, "charge": -0.81, "hydrogen_bonds_accepted": 1}, {"atoms": "In2–O3", "group": "OH", "length_ang": 2.088, "bond_order": 0.56, "charge": -1.01, "hydrogen_bonds_accepted": 0}, {"atoms": "In2–O4", "group": "OH", "length_ang": 2.151, "bond_order": 0.45, "charge": -0.98, "hydrogen_bonds_accepted": 1}, {"atoms": "In2–O6", "group": "OH", "length_ang": 2.113, "bond_order": 0.48, "charge": -0.99, "hydrogen_bonds_accepted": 1}, {"atoms": "In2–O8", "group": "OH₂", "length_ang": 2.331, "bond_order": 0.25, "charge": -0.77, "hydrogen_bonds_accepted": 0}, {"atoms": "In2–O9", "group": "OH", "length_ang": 2.114, "bond_order": 0.48, "charge": -0.99, "hydrogen_bonds_accepted": 1}]}], "barrier": {"at_25_C_kJ_per_mol": {"ωB97M-V": 27.9, "PBE0-D3(BJ)": 24.9, "r²SCAN-D4": 31.1, "LC-ωPBE-D3(BJ)": 27.7, "ωB97M-V in C-PCM": 23.2}, "range_over_the_methods_kJ_per_mol": 7.9, "that_range_as_percent_of_ωB97M-V's_barrier": 28, "by_ωB97M-V_it_runs": "from the reactants' complex to saddle 1", "its_parts_by_ωB97M-V_kJ_per_mol": {"energy_in_a_vacuum": 27.1, "the_continuum": 9.6, "zero_point_energy": -4.6, "thermal_enthalpy": 1.2, "minus_T_times_entropy": -5.4}, "the_same_rise_by_the_structures'_B3LYP-D4_kJ_per_mol": 26.7}, "rates": [{"celsius": 25, "barrier_by_ωB97M-V_kJ_per_mol": 27.9, "log10_of_the_rate_per_second_with_1_mol_per_L_of_etchant": {"ωB97M-V": 7.9, "PBE0-D3(BJ)": 8.4, "r²SCAN-D4": 7.4, "LC-ωPBE-D3(BJ)": 7.9, "ωB97M-V in C-PCM": 8.7}}, {"celsius": 80, "barrier_by_ωB97M-V_kJ_per_mol": 27.4, "log10_of_the_rate_per_second_with_1_mol_per_L_of_etchant": {"ωB97M-V": 8.8, "PBE0-D3(BJ)": 9.3, "r²SCAN-D4": 8.4, "LC-ωPBE-D3(BJ)": 8.8, "ωB97M-V in C-PCM": 9.5}}], "net_reaction": {"about": "That bond's reaction with the neutral reagent, between separate molecules in the continuum with no explicit water, each at 1 mol/L but for water, which is pure. The form of [NH2][In]([OH])([OH])<-[OH2] that is used has NH₃(In) and OH(In) in place of the named form's NH₂(In) and OH₂(In), since none was found that is clearly lower by ωB97M-V. Against eight measured equilibria, ωB97M-V's net reactions are 28 kJ/mol (109%) too favourable for the four in which HF replaces a borate's OH, and 6 (47%) off on average for the rest.", "smiles": "O + [NH2][In]([OH])([OH])<-[OH2] >> N + [OH][In]([OH])([OH])<-[OH2]", "free_energy_at_25_C_kJ_per_mol": {"ωB97M-V": 33.6, "PBE0-D3(BJ)": 36.9, "r²SCAN-D4": 33.9, "LC-ωPBE-D3(BJ)": 38.6, "CCSD(T)": 34.4, "ωB97M-V in C-PCM": 35.2}, "energy_without_thermal_terms_by_ωB97M-V_kJ_per_mol": 47.5}, "starts_in_the_search": 9944, "series": ["In(OH)₂(H₂O) bound to an element of group V, in which what changes is the group that leaves", "M(OH)₂(H₂O)–NH₂, in which what changes is the element M", "In(OH)₂(H₂O)–NH₂ with each etchant"], "structures_ang": {"the separate cluster": ["N 0.148 1.613 0.487", "In 0.046 -0.521 -0.181", "O 1.278 -0.662 -1.828", "O 0.830 -1.400 1.512", "O -1.914 -0.905 -0.695", "H 1.111 1.894 0.700", "H -0.203 2.255 -0.230", "H 0.738 -0.627 -2.633", "H 0.808 -2.365 1.423", "H -0.407 1.770 1.335", "H -2.436 -1.052 0.109"], "the reactants' complex": ["O -1.924 -0.308 0.416", "In -0.331 -0.798 -0.896", "O -0.549 -2.417 -2.215", "O -0.891 0.808 -2.221", "N 0.253 -2.347 0.739", "O 1.835 0.460 1.988", "O -0.527 2.953 -0.595", "O -0.730 1.587 1.918", "O 1.642 -0.068 -0.586", "H -2.583 0.205 -0.075", "H -0.833 -2.085 -3.080", "H -0.651 2.186 -1.219", "H -0.287 0.829 -2.978", "H 1.096 -2.870 0.489", "H 0.444 -1.883 1.631", "H 2.555 1.093 2.125", "H -0.488 -3.031 0.906", "H -0.571 2.546 0.297", "H -1.210 0.866 1.421", "H 0.184 1.237 2.022", "H 1.822 0.281 0.995", "H 1.746 0.756 -1.084"], "saddle 1": ["O -1.661 -0.384 0.368", "In -0.335 -0.368 -1.237", "O 1.638 -0.091 -0.605", "O -0.736 1.350 -2.365", "N 0.139 -2.679 0.860", "O 1.863 0.872 1.854", "O -0.638 3.339 -0.492", "O -0.801 1.723 1.820", "O -0.505 -2.082 -2.397", "H -1.333 -1.186 0.821", "H 2.097 0.498 -1.223", "H -0.695 2.647 -1.201", "H -1.616 1.282 -2.766", "H 1.103 -2.611 0.524", "H 0.196 -2.759 1.878", "H 2.002 0.110 2.435", "H -0.227 -3.569 0.517", "H -0.695 2.826 0.345", "H -1.175 0.941 1.326", "H 0.145 1.476 1.939", "H 1.805 0.488 0.927", "H -0.570 -1.824 -3.329"], "the products' complex": ["O 1.749 -0.393 -1.232", "In -1.231 0.407 0.238", "O -2.925 0.760 1.407", "O -1.921 1.343 -1.572", "N 2.068 -1.338 1.876", "O 0.541 1.556 0.322", "O 0.108 0.909 -3.296", "O -0.467 -0.593 2.200", "O -0.720 -1.472 -0.584", "H 1.518 0.396 -0.681", "H -3.539 1.301 0.890", "H -0.673 1.069 -2.694", "H -2.762 0.949 -1.847", "H 2.258 -2.322 2.081", "H 2.744 -0.788 2.412", "H 0.754 0.459 -2.715", "H 2.276 -1.188 0.884", "H 0.954 -0.964 -1.080", "H 0.519 -0.878 2.117", "H -0.504 0.020 2.950", "H 0.433 2.337 -0.241", "H -1.180 -1.571 -1.432"]}, "run_times": ["search by a learned potential (OrbMol-v2) plus a model of solvation, 8 runs (11 to 22 atoms): 42 to 1,271 s each on 16 vCPUs (AMD EPYC, Intel Xeon).", "convergence of saddles, with the descents to their ends, by B3LYP-D4 in C-PCM water, in PySCF (22 atoms): 505 s on 8 vCPUs (AMD EPYC).", "relaxation of the lowest candidates by B3LYP-D4 in C-PCM water, in PySCF, 3 runs (22 atoms): 205 to 344 s each on 8 vCPUs (AMD EPYC).", "vibrations by B3LYP-D4 in C-PCM water, in PySCF, 4 runs (22 atoms): 400 to 652 s each on 16 vCPUs (AMD EPYC, Intel Xeon).", "def2-TZVPD single points in PySCF, in four functionals in SMD water, and in ωB97M-V also in C-PCM and a vacuum, 9 runs (3 to 22 atoms): 14 to 657 s each on 4 vCPUs (AMD EPYC, Intel Xeon).", "relaxation of the lowest candidates by B3LYP-D4 in C-PCM water, in PySCF, 5 runs (3 to 11 atoms): 17 to 154 s each on 4 vCPUs (AMD EPYC, Intel Xeon).", "vibrations by B3LYP-D4 in C-PCM water, in PySCF, 5 runs (3 to 11 atoms): 7 to 196 s each on 4 vCPUs (AMD EPYC).", "search by a learned potential (OrbMol-v2) plus a model of solvation, 3 runs (3 to 10 atoms): 10 to 211 s each on 4 vCPUs (AMD EPYC)."]}